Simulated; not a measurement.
{"formula": "K2NaCa2TiSi7O19(OH)", "space_group": "P-1", "property": "band gap", "method": {"name": "HSE06, without phonons or spin–orbit coupling, but for the values that name the coupling", "program": "dft"}, "notes": ["Coordinates of k are in the reciprocal axes of the conventional cell."], "values": {"band_gap_eV": 5.36, "gap_type": "direct", "valence_top_at": "zone-boundary point k = (0.5, −0.5, 0.5)", "conduction_bottom_at": "zone-boundary point k = (0.5, −0.5, 0.5)", "least_direct_gap_eV": 5.36, "band_gap_with_spin_orbit_eV": 5.36}, "structure": {"cell": {"a": 7.067, "b": 10.408, "c": 12.172, "alpha": 92.67, "beta": 90.61, "gamma": 99.13}, "sites": [["K", "2i", 0.218, 0.3361, 0.0982], ["K", "2i", 0.2733, 0.5513, 0.6514], ["Na", "2i", 0.3893, 0.0219, 0.8909], ["Ca", "2i", 0.0886, 0.8795, 0.4069], ["Ca", "2i", 0.4096, 0.1247, 0.5799], ["Ti", "2i", 0.1022, 0.9863, 0.0999], ["H", "2i", 0.2993, 0.7409, 0.8284], ["Si", "2i", 0.0039, 0.3163, 0.8181], ["Si", "2i", 0.1259, 0.8695, 0.6916], ["Si", "2i", 0.1965, 0.3159, 0.4156], ["Si", "2i", 0.2659, 0.6029, 0.3508], ["Si", "2i", 0.2805, 0.7244, 0.0094], ["Si", "2i", 0.4239, 0.1284, 0.2992], ["Si", "2i", 0.4323, 0.31, 0.8137], ["O", "2i", 0.0039, 0.7242, 0.656], ["O", "2i", 0.0503, 0.9194, 0.8067], ["O", "2i", 0.0585, 0.8349, 0.2144], ["O", "2i", 0.068, 0.5933, 0.2766], ["O", "2i", 0.0895, 0.6439, 0.0651], ["O", "2i", 0.1181, 0.0986, 0.986], ["O", "2i", 0.126, 0.9659, 0.5932], ["O", "2i", 0.1876, 0.2574, 0.5336], ["O", "2i", 0.2324, 0.368, 0.8307], ["O", "2i", 0.239, 0.475, 0.4256], ["O", "2i", 0.27, 0.6725, 0.8805], ["O", "2i", 0.2894, 0.8785, 0.0271], ["O", "2i", 0.3046, 0.7317, 0.4276], ["O", "2i", 0.3348, 0.0826, 0.1799], ["O", "2i", 0.3419, 0.836, 0.7172], ["O", "2i", 0.3672, 0.2721, 0.3381], ["O", "2i", 0.3778, 0.0299, 0.3962], ["O", "2i", 0.4093, 0.1678, 0.7613], ["O", "2i", 0.4379, 0.5836, 0.2641], ["O", "2i", 0.4679, 0.6737, 0.0627]], "relaxed_in": "r²SCAN", "starting_structure": "a measured one from the Crystallography Open Database"}, "ground_state": {"method": "r²SCAN", "program": "dft", "energy_above_hull_meV_per_atom": 0, "band_gap_eV": 4.02, "magnetic_order": "none"}, "notes_on_the_results": {"notes": ["The conduction bands are as low at the zone-boundary point k = (0, 0, 0.5), to within 0.01 eV.", "Spin–orbit coupling doesn't change the gap in r²SCAN on this structure, and so is taken not to change HSE06's."], "on_the_method": {"known_error": "In our tests on 35 oxides of early transition metals to which it gave over 4 eV, HSE06's gap was always wider than the measured one, mostly an edge of absorption, by 1.0 eV on average."}}, "run_times": {"this_property": ["HSE06 single point with band energies (68 atoms, 8 k-points, bands at 6 k-points): 70 s on 32 vCPUs (Intel Xeon).", "r²SCAN+SOC single point with band energies (68 atoms, 12 k-points, with a search for the band edges over many further k-points): 75 s on 16 vCPUs (Intel Xeon).", "Together these used 57 vCPU-minutes.", "Of these, the runs added for a study of the band edges with spin–orbit coupling (methods run: r²SCAN+SOC) used 20 vCPU-minutes.", "A calculation may also rest on runs that weren't added for it."]}}